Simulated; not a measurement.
{"subject": "A step of wet etching: the Sc–O bond of ScCl₂(H₂O)–OSc(OH)₂(H₂O), attacked in water by H₂O₂, keeping its O–O bond, with 3 further water molecules", "context": "The cluster is a free molecule that stands for one site of Sc₂O₃, with no lattice to hold it. A metal starts with at most four neighbours here, fewer than it has in many solids, and so may react far more easily than its film. Its levels include its uptake of water, which is taken to be fast, so they aren't like for like with a nonmetal's. It can take up only the case's own few waters, which it shares with any second metal, so it may still have too few. The etchant is met in peroxide baths. Clusters and etchants are crossed systematically, so this needn't be a workable etch, and one step's rate isn't a film's etch rate.", "cluster_smiles": "[OH][Sc]([OH])(<-[OH2])[O:2][Sc:1](<-[OH2])([Cl])[Cl]", "etchant_smiles": "[OH:3]O", "numbered_atoms": "1 is the centre, 2 leaves it, and 3 or an atom like it attacks. Protons on N, O, S and halogens are free to move, so the names are of the starting forms.", "total_charge": 0, "method": {"search": "A learned potential (OrbMol-v2), with a correction for the solvent that we fitted to DFT, searched at random for the complexes, intermediates and saddles, with protons passing directly or by way of the other molecules. It kept only paths on which the named etchant breaks the named bond, though a water may bind the centre too, and which leave the cluster's other bonds whole. So an attack by another of the molecules, on another bond or on a capping group may be faster. It also left out structures with a further bridge to a metal, which can be much lower. Most of that search ran on a quicker network that we taught to copy the potential, which then refined the lowest. A second search tried more of the waters on each metal, and other ways of sharing them and their protons, at the minima and saddles of the likelier paths, and a third did so again at those that then seemed to decide the barrier. DFT converged those that seemed clearly lower, and ωB97M-V chose among them. B3LYP-D4 binds each of a metal's ligands about 10 kJ/mol more weakly than ωB97M-V. That, and its liking for H₃O⁺, were then allowed for in choosing those forms, the paths and the side wells. All structures are closed shells, so no path by way of radicals, or of the solid's own electrons and holes, was searched.", "structures_and_vibrations": "B3LYP-D4 in PySCF, in a C-PCM continuum of water with SMD's radii (but at least 2 Å for metals), then converged the lowest candidates, followed each saddle downhill to both its ends by relaxations in short steps, and gave the vibrations, by differences of its forces. Its basis is def2-SVP on H to F, and def2-TZVP on heavier atoms without the main groups' f functions, with diffuse functions on N, chalcogens and halogens. Every structure, vibration and energy here is from DFT or beyond. ", "energies": "Final energies are single points by PySCF, in the def2-TZVPD basis with density fitting, in SMD's continuum of water at 25 °C, with SMD18's radii for Br and I and at least 2 Å for each metal. Elements past Kr have def2's scalar-relativistic core potentials, and there is no other relativity, no spin–orbit coupling and no counterpoise correction. The second continuum is C-PCM, with 1.2 times the van der Waals radii (1.32 Å for H, and at least 2.4 Å for metals) and no surface tensions. The values in a vacuum are on the same structures. There most ions with two or more negative charges don't bind their last electrons, which only the basis holds in. CCSD(T) is a composite estimate of its basis limit in a vacuum, with ωB97M-V's solvation energy added: Hartree–Fock in quadruple zeta, MP2's correlation extrapolated from triple and quadruple zeta (both by PySCF), and Psi4's DLPNO-CCSD(T) less its local MP2 in triple zeta, with its normal cut-offs, but for a tight one on pairs and looser ones on triples. The bases are jun-cc-pV(n+d)Z for H, B to F and Al to Cl, cc-pwCVnZ for the d block, and aug-cc-pwCVnZ less its highest diffuse shell for the heavier p block, with core potentials from Cu on. The d block's outer cores and the heavier p block's d shells are correlated, and other cores are frozen. On 14 small reactions of ours, the local approximation was 0.014 eV (0.6% of their mean size) from canonical CCSD(T) on average, and at most 0.04 eV (3%), and bound every complex a little too weakly.", "charges_and_bond_orders": "Charges, Wiberg's bond orders (both in intrinsic atomic orbitals) and frontier levels are ωB97M-V's in SMD. Atoms are numbered by their lines in that point's own structure, and angles are in degrees.", "free_energies": "A free energy adds to each method's energy the zero-point and thermal terms of a rigid rotor and harmonic oscillator, with Grimme's free-rotor entropy for soft modes, at 1 mol/L. Each state is the lowest arrangement that was found for it, with no symmetry number or entropy of conformers, so values are for one bond. Changes of conformer and of hydrogen bonds, the moves of protons away from an intermediate's centre or within the reactants' and products' complexes, and a metal's uptake of water are all taken to be fast.", "barriers_and_rates": "The barrier is the largest rise in free energy along the path, from the separate reactants, their complex, or any intermediate that is reached before that rise's top. B3LYP-D4, with estimated thermal terms, judges which minima off the path are so reached. But where such a minimum seemed deep enough to raise the barrier, and its way in lay within about 30 kJ/mol of that top, ωB97M-V at 25 °C settles it for all methods. Every method's barrier is along the path that is lowest by ωB97M-V, which needn't be its own lowest. Rates are Eyring's, with no tunnelling or recrossing. The continuum is that of pure water at 25 °C at every temperature, which is a rough stand-in for a hot or concentrated bath, and its own entropy is counted in the energy. Bringing molecules together costs a gas's entropy here, so a barrier from the separate reactants probably grows too fast with temperature, by roughly 15 kJ/mol in 100 K, and these rates give no reliable activation energy."}, "known_errors": "These calculations missed their check against measurements, in every method. On 31 measured rates of molecules in water, ωB97M-V's barriers are 13 kJ/mol (17%) off on average, which is over a hundredfold in rate. It orders 49 of 53 clearly different pairs of molecules' rates rightly, but its differences are about as far off as the measured ones are large. Against 19 etch rates of Si, Ge and their compounds, each taken as one site's barrier, it's 27 kJ/mol (30%) off, and orders only 16 of 21 clear pairs rightly, so it doesn't predict selectivities. Its 22 activation energies are 30 kJ/mol (51%) too low on average. No molecule tested an oxidation, fluoride's attack on Si, or any bond of Si or Ge but Si–O, and nothing tested HfO₂, ZrO₂, a low-k film or any III–V compound but AlN. For metals, ωB97M-V's barriers are 15 kJ/mol (29%) too low on average for eight exchanges on dissolved Al and Ga. Against nine etch rates of metals' oxides they are 44 (54%) too low, and order only 8 of 14 clear pairs rightly. In our own tests, three new searches in place of the one, with an earlier and less thorough way of following them up, moved 102 barriers by 4 kJ/mol (6%) on average, 13 of them by over 10, and by at most 26. Converging and vibrating the structures again in a triple-zeta basis on every atom moved 21 smaller cases' barriers by 1.2 kJ/mol (1.4%) on average, and by at most 4. The forces leave out the grid's response. Adding it, on a finer grid, moved 34 structures' free energies by 0.3 kJ/mol on average (0.4% of a typical barrier), and by at most 3.", "separate_reactants": {"about": "The zero of every level is the cluster alone at 1 mol/L, and the etchant together with its waters at 1 mol/L, each in the continuum. The cluster's form has OH(Sc) and OH(Sc)(Sc) in place of the named form's O(Sc)(Sc) and OH₂(Sc), since none was found that is clearly lower by ωB97M-V. Its metal has taken up no more water there, so the other levels include any that it then binds.", "cluster": {"centre": "Sc6", "centre's_charge": 1.25, "centre's_neighbours": [{"atoms": "Sc6–O5", "group": "OH(Sc), which leaves", "length_ang": 2.02, "bond_order": 0.55, "charge": -0.83, "hydrogen_bonds_accepted": 0}, {"atoms": "Sc6–O7", "group": "OH", "length_ang": 1.941, "bond_order": 0.75, "charge": -0.84, "hydrogen_bonds_accepted": 1, "angle_from_the_leaving_atom": 102}, {"atoms": "Sc6–Cl8", "group": "Cl", "length_ang": 2.382, "bond_order": 0.82, "charge": -0.51, "hydrogen_bonds_accepted": 0, "angle_from_the_leaving_atom": 112}, {"atoms": "Sc6–Cl9", "group": "Cl", "length_ang": 2.386, "bond_order": 0.81, "charge": -0.51, "hydrogen_bonds_accepted": 0, "angle_from_the_leaving_atom": 110}], "highest_filled_eV": -10.514, "lowest_empty_eV": 0.409}, "etchant_with_its_waters": {"molecules": "H₂O₂ + 3 H₂O", "highest_filled_eV": -10.452}}, "mechanism": "binding first: the metal takes a new group, beside its waters or in place of one, and the bond breaks afterwards", "lowest_path_found": [{"point": "the reactants' complex", "molecules": "Sc₂H₁₂O₈Cl₂ + H₂O₂", "free_energy_at_25_C_kJ_per_mol": {"ωB97M-V": -80.3, "PBE0-D3(BJ)": -64.9, "r²SCAN-D4": -79.1, "LC-ωPBE-D3(BJ)": -73.9, "ωB97M-V in C-PCM": -104.1}, "energy_without_thermal_terms_by_ωB97M-V_kJ_per_mol": -161.8, "centre": "Sc6", "centre's_charge": 1.18, "centre's_neighbours": [{"atoms": "Sc6–O5", "group": "OH(Sc), which leaves", "length_ang": 2.094, "bond_order": 0.46, "charge": -0.83, "hydrogen_bonds_accepted": 0}, {"atoms": "Sc6–O7", "group": "OH₂", "length_ang": 2.218, "bond_order": 0.31, "charge": -0.73, "hydrogen_bonds_accepted": 0, "angle_from_the_leaving_atom": 82}, {"atoms": "Sc6–Cl8", "group": "Cl", "length_ang": 2.472, "bond_order": 0.7, "charge": -0.56, "hydrogen_bonds_accepted": 0, "angle_from_the_leaving_atom": 164}, {"atoms": "Sc6–Cl9", "group": "Cl", "length_ang": 2.508, "bond_order": 0.62, "charge": -0.54, "hydrogen_bonds_accepted": 1, "angle_from_the_leaving_atom": 94}, {"atoms": "Sc6–O12", "group": "OH₂", "length_ang": 2.26, "bond_order": 0.29, "charge": -0.7, "hydrogen_bonds_accepted": 0, "angle_from_the_leaving_atom": 84}, {"atoms": "Sc6–O14", "group": "OH", "length_ang": 2.031, "bond_order": 0.57, "charge": -0.82, "hydrogen_bonds_accepted": 2, "angle_from_the_leaving_atom": 94}]}, {"point": "saddle 1", "what": "Between the two ends of its descents, Sc6–O11 forms.", "unstable_mode_per_cm": "117i", "that_mode_mostly_changes": ["Sc6–O11"], "free_energy_at_25_C_kJ_per_mol": {"ωB97M-V": -81.5, "PBE0-D3(BJ)": -59.9, "r²SCAN-D4": -80.0, "LC-ωPBE-D3(BJ)": -71.4, "ωB97M-V in C-PCM": -119.0}, "energy_without_thermal_terms_by_ωB97M-V_kJ_per_mol": -160.6, "note": "By ωB97M-V, with the thermal terms, it lies under a neighbouring minimum, and so is no barrier from that side.", "centre": "Sc6", "centre's_charge": 1.16, "centre's_neighbours": [{"atoms": "Sc6–O5", "group": "OH(Sc), which leaves", "length_ang": 2.13, "bond_order": 0.4, "charge": -0.82, "hydrogen_bonds_accepted": 0}, {"atoms": "Sc6–O1", "group": "OH", "length_ang": 1.988, "bond_order": 0.68, "charge": -0.86, "hydrogen_bonds_accepted": 1, "angle_from_the_leaving_atom": 88}, {"atoms": "Sc6–Cl8", "group": "Cl", "length_ang": 2.494, "bond_order": 0.65, "charge": -0.59, "hydrogen_bonds_accepted": 0, "angle_from_the_leaving_atom": 86}, {"atoms": "Sc6–Cl9", "group": "Cl", "length_ang": 2.488, "bond_order": 0.69, "charge": -0.58, "hydrogen_bonds_accepted": 0, "angle_from_the_leaving_atom": 173}, {"atoms": "Sc6–O11", "group": "OH(O)", "length_ang": 2.766, "bond_order": 0.11, "charge": -0.39, "hydrogen_bonds_accepted": 0, "angle_from_the_leaving_atom": 69}, {"atoms": "Sc6–O12", "group": "OH", "length_ang": 2.074, "bond_order": 0.47, "charge": -0.84, "hydrogen_bonds_accepted": 2, "angle_from_the_leaving_atom": 89}]}, {"point": "intermediate 1", "what": "an intermediate with the bond whole, and a new group other than water on the metal", "molecules": "Sc₂H₁₄O₁₀Cl₂", "free_energy_at_25_C_kJ_per_mol": {"ωB97M-V": -105.3, "PBE0-D3(BJ)": -79.1, "r²SCAN-D4": -101.3, "LC-ωPBE-D3(BJ)": -93.8, "ωB97M-V in C-PCM": -142.6}, "energy_without_thermal_terms_by_ωB97M-V_kJ_per_mol": -175.1, "centre": "Sc6", "centre's_charge": 1.15, "centre's_neighbours": [{"atoms": "Sc6–O5", "group": "OH(Sc), which leaves", "length_ang": 2.062, "bond_order": 0.52, "charge": -0.81, "hydrogen_bonds_accepted": 0}, {"atoms": "Sc6–O7", "group": "OH₂", "length_ang": 2.256, "bond_order": 0.29, "charge": -0.7, "hydrogen_bonds_accepted": 0, "angle_from_the_leaving_atom": 170}, {"atoms": "Sc6–Cl8", "group": "Cl", "length_ang": 2.45, "bond_order": 0.72, "charge": -0.56, "hydrogen_bonds_accepted": 0, "angle_from_the_leaving_atom": 97}, {"atoms": "Sc6–Cl9", "group": "Cl", "length_ang": 2.499, "bond_order": 0.65, "charge": -0.59, "hydrogen_bonds_accepted": 0, "angle_from_the_leaving_atom": 93}, {"atoms": "Sc6–O11", "group": "OH(O)", "length_ang": 2.28, "bond_order": 0.27, "charge": -0.41, "hydrogen_bonds_accepted": 0, "angle_from_the_leaving_atom": 88}, {"atoms": "Sc6–O12", "group": "OH", "length_ang": 2.048, "bond_order": 0.53, "charge": -0.85, "hydrogen_bonds_accepted": 2, "angle_from_the_leaving_atom": 95}]}, {"point": "saddle 2", "what": "Between the two ends of its descents, H22 moves from O11 to O1.", "unstable_mode_per_cm": "275i", "that_mode_mostly_changes": ["O1–H22", "O11–H22"], "free_energy_at_25_C_kJ_per_mol": {"ωB97M-V": -107.8, "PBE0-D3(BJ)": -83.2, "r²SCAN-D4": -106.9, "LC-ωPBE-D3(BJ)": -97.7, "ωB97M-V in C-PCM": -145.1}, "energy_without_thermal_terms_by_ωB97M-V_kJ_per_mol": -171.1, "note": "By ωB97M-V, with the thermal terms, it lies under a neighbouring minimum, and so is no barrier from that side.", "centre": "Sc6", "centre's_charge": 1.15, "centre's_neighbours": [{"atoms": "Sc6–O5", "group": "OH(Sc), which leaves", "length_ang": 2.072, "bond_order": 0.52, "charge": -0.81, "hydrogen_bonds_accepted": 0}, {"atoms": "Sc6–O7", "group": "OH₂", "length_ang": 2.265, "bond_order": 0.29, "charge": -0.7, "hydrogen_bonds_accepted": 0, "angle_from_the_leaving_atom": 173}, {"atoms": "Sc6–Cl8", "group": "Cl", "length_ang": 2.503, "bond_order": 0.65, "charge": -0.59, "hydrogen_bonds_accepted": 0, "angle_from_the_leaving_atom": 90}, {"atoms": "Sc6–Cl9", "group": "Cl", "length_ang": 2.457, "bond_order": 0.71, "charge": -0.56, "hydrogen_bonds_accepted": 0, "angle_from_the_leaving_atom": 100}, {"atoms": "Sc6–O11", "group": "OH(O)", "length_ang": 2.223, "bond_order": 0.32, "charge": -0.44, "hydrogen_bonds_accepted": 0, "angle_from_the_leaving_atom": 92}, {"atoms": "Sc6–O12", "group": "OH", "length_ang": 2.064, "bond_order": 0.5, "charge": -0.86, "hydrogen_bonds_accepted": 2, "angle_from_the_leaving_atom": 91}], "other_changing_bonds": [{"atoms": "O1–H22", "length_ang": 1.282, "bond_order": 0.35}, {"atoms": "O11–H22", "length_ang": 1.143, "bond_order": 0.48}], "other_imaginary_modes_counted_as_real_per_cm": ["16i"]}, {"point": "intermediate 2", "what": "an intermediate with the bond whole, and a new group other than water on the metal", "molecules": "Sc₂H₁₄O₁₀Cl₂", "free_energy_at_25_C_kJ_per_mol": {"ωB97M-V": -119.7, "PBE0-D3(BJ)": -87.8, "r²SCAN-D4": -116.4, "LC-ωPBE-D3(BJ)": -103.6, "ωB97M-V in C-PCM": -158.2}, "energy_without_thermal_terms_by_ωB97M-V_kJ_per_mol": -191.5, "centre": "Sc6", "centre's_charge": 1.14, "centre's_neighbours": [{"atoms": "Sc6–O5", "group": "OH(Sc), which leaves", "length_ang": 2.121, "bond_order": 0.42, "charge": -0.83, "hydrogen_bonds_accepted": 0}, {"atoms": "Sc6–O7", "group": "OH₂", "length_ang": 2.258, "bond_order": 0.28, "charge": -0.74, "hydrogen_bonds_accepted": 0, "angle_from_the_leaving_atom": 83}, {"atoms": "Sc6–Cl8", "group": "Cl", "length_ang": 2.518, "bond_order": 0.63, "charge": -0.61, "hydrogen_bonds_accepted": 0, "angle_from_the_leaving_atom": 166}, {"atoms": "Sc6–Cl9", "group": "Cl", "length_ang": 2.55, "bond_order": 0.59, "charge": -0.62, "hydrogen_bonds_accepted": 0, "angle_from_the_leaving_atom": 92}, {"atoms": "Sc6–O10", "group": "O(O)", "length_ang": 2.022, "bond_order": 0.57, "charge": -0.56, "hydrogen_bonds_accepted": 0, "angle_from_the_leaving_atom": 94}, {"atoms": "Sc6–O11", "group": "OH(O)", "length_ang": 2.194, "bond_order": 0.3, "charge": -0.43, "hydrogen_bonds_accepted": 0, "angle_from_the_leaving_atom": 91}, {"atoms": "Sc6–O12", "group": "OH₂", "length_ang": 2.314, "bond_order": 0.26, "charge": -0.71, "hydrogen_bonds_accepted": 0, "angle_from_the_leaving_atom": 84}]}, {"point": "saddle 3", "what": "Between the two ends of its descents, Sc6–O11 forms, Sc6–O5 breaks and H17 moves from O11 to O5.", "unstable_mode_per_cm": "98i", "that_mode_mostly_changes": ["O5–Sc6"], "free_energy_at_25_C_kJ_per_mol": {"ωB97M-V": -65.8, "PBE0-D3(BJ)": -44.1, "r²SCAN-D4": -72.8, "LC-ωPBE-D3(BJ)": -53.7, "ωB97M-V in C-PCM": -104.8}, "energy_without_thermal_terms_by_ωB97M-V_kJ_per_mol": -134.1, "centre": "Sc6", "centre's_charge": 1.17, "centre's_neighbours": [{"atoms": "Sc6–O5", "group": "OH(Sc), which leaves", "length_ang": 2.854, "bond_order": 0.11, "charge": -0.84, "hydrogen_bonds_accepted": 1}, {"atoms": "Sc6–Cl8", "group": "Cl", "length_ang": 2.457, "bond_order": 0.67, "charge": -0.58, "hydrogen_bonds_accepted": 0, "angle_from_the_leaving_atom": 77}, {"atoms": "Sc6–Cl9", "group": "Cl", "length_ang": 2.461, "bond_order": 0.72, "charge": -0.55, "hydrogen_bonds_accepted": 0, "angle_from_the_leaving_atom": 156}, {"atoms": "Sc6–O10", "group": "O(O)", "length_ang": 2.023, "bond_order": 0.52, "charge": -0.52, "hydrogen_bonds_accepted": 1, "angle_from_the_leaving_atom": 71}, {"atoms": "Sc6–O11", "group": "OH(O)", "length_ang": 2.218, "bond_order": 0.27, "charge": -0.43, "hydrogen_bonds_accepted": 0, "angle_from_the_leaving_atom": 56}, {"atoms": "Sc6–O12", "group": "OH₂", "length_ang": 2.258, "bond_order": 0.3, "charge": -0.7, "hydrogen_bonds_accepted": 0, "angle_from_the_leaving_atom": 124}, {"atoms": "Sc6–O14", "group": "OH₂", "length_ang": 2.127, "bond_order": 0.42, "charge": -0.73, "hydrogen_bonds_accepted": 0, "angle_from_the_leaving_atom": 74}], "other_changing_bonds": [{"atoms": "O5–H17", "length_ang": 1.468, "bond_order": 0.21}, {"atoms": "O11–H17", "length_ang": 1.044, "bond_order": 0.61}]}, {"point": "the products' complex", "molecules": "ScH₁₀O₆⁺ + ScH₄O₄Cl₂⁻", "free_energy_at_25_C_kJ_per_mol": {"ωB97M-V": -92.4, "PBE0-D3(BJ)": -72.9, "r²SCAN-D4": -99.3, "LC-ωPBE-D3(BJ)": -81.5, "ωB97M-V in C-PCM": -128.0}, "energy_without_thermal_terms_by_ωB97M-V_kJ_per_mol": -154.6, "centre": "Sc6", "centre's_charge": 1.15, "centre's_neighbours": [{"atoms": "Sc6–O5", "group": "OH₂(Sc), which leaves", "length_ang": 4.177, "bond_order": 0, "charge": -0.73, "hydrogen_bonds_accepted": 0}, {"atoms": "Sc6–O7", "group": "OH₂", "length_ang": 2.149, "bond_order": 0.39, "charge": -0.73, "hydrogen_bonds_accepted": 0}, {"atoms": "Sc6–Cl8", "group": "Cl", "length_ang": 2.48, "bond_order": 0.65, "charge": -0.6, "hydrogen_bonds_accepted": 0}, {"atoms": "Sc6–Cl9", "group": "Cl", "length_ang": 2.483, "bond_order": 0.65, "charge": -0.6, "hydrogen_bonds_accepted": 0}, {"atoms": "Sc6–O10", "group": "O(O)", "length_ang": 2.013, "bond_order": 0.54, "charge": -0.53, "hydrogen_bonds_accepted": 1}, {"atoms": "Sc6–O11", "group": "O(O)", "length_ang": 2.024, "bond_order": 0.51, "charge": -0.55, "hydrogen_bonds_accepted": 1}, {"atoms": "Sc6–O12", "group": "OH₂", "length_ang": 2.252, "bond_order": 0.3, "charge": -0.7, "hydrogen_bonds_accepted": 0}], "imaginary_modes_counted_as_real_per_cm": ["11i"]}], "barrier": {"at_25_C_kJ_per_mol": {"ωB97M-V": 54.0, "PBE0-D3(BJ)": 48.8, "r²SCAN-D4": 45.4, "LC-ωPBE-D3(BJ)": 49.8, "ωB97M-V in C-PCM": 53.4}, "range_over_the_methods_kJ_per_mol": 8.6, "that_range_as_percent_of_ωB97M-V's_barrier": 16, "by_ωB97M-V_it_runs": "from intermediate 2 to saddle 3", "its_parts_by_ωB97M-V_kJ_per_mol": {"energy_in_a_vacuum": -87.8, "the_continuum": 145.2, "zero_point_energy": -5.2, "thermal_enthalpy": -2.6, "minus_T_times_entropy": 4.3}, "the_same_rise_by_the_structures'_B3LYP-D4_kJ_per_mol": 47.7}, "rates": [{"celsius": 25, "barrier_by_ωB97M-V_kJ_per_mol": 54.0, "log10_of_the_rate_per_second_with_1_mol_per_L_of_etchant": {"ωB97M-V": 3.3, "PBE0-D3(BJ)": 4.2, "r²SCAN-D4": 4.8, "LC-ωPBE-D3(BJ)": 4.1, "ωB97M-V in C-PCM": 3.4}}, {"celsius": 80, "barrier_by_ωB97M-V_kJ_per_mol": 54.9, "log10_of_the_rate_per_second_with_1_mol_per_L_of_etchant": {"ωB97M-V": 4.7, "PBE0-D3(BJ)": 5.7, "r²SCAN-D4": 6.2, "LC-ωPBE-D3(BJ)": 5.4, "ωB97M-V in C-PCM": 4.8}}], "another_path": {"mechanism": "binding first: the metal takes a new group, beside its waters or in place of one, and the bond breaks afterwards", "points": ["the reactants' complex", "saddle 1", "intermediate 1", "saddle 2", "intermediate 2", {"point": "saddle 4", "what": "Between the two ends of its descents, Sc6–O10 goes from 2.27 to 2.05 Å, H26 moves from O10 to O12 and H28 moves from O12 to O5.", "unstable_mode_per_cm": "500i", "that_mode_mostly_changes": ["O12–H26", "O10–H26"], "free_energy_at_25_C_kJ_per_mol": {"ωB97M-V": -57.0, "PBE0-D3(BJ)": -48.3, "r²SCAN-D4": -76.7, "LC-ωPBE-D3(BJ)": -52.2, "ωB97M-V in C-PCM": -84.0}, "energy_without_thermal_terms_by_ωB97M-V_kJ_per_mol": -127.6, "centre": "Sc6", "centre's_charge": 1.14, "centre's_neighbours": [{"atoms": "Sc6–O5", "group": "OH₂(Sc), which leaves", "length_ang": 2.411, "bond_order": 0.19, "charge": -0.71, "hydrogen_bonds_accepted": 0}, {"atoms": "Sc6–O7", "group": "OH", "length_ang": 2.01, "bond_order": 0.61, "charge": -0.86, "hydrogen_bonds_accepted": 1, "angle_from_the_leaving_atom": 82}, {"atoms": "Sc6–Cl8", "group": "Cl", "length_ang": 2.445, "bond_order": 0.76, "charge": -0.54, "hydrogen_bonds_accepted": 0, "angle_from_the_leaving_atom": 178}, {"atoms": "Sc6–Cl9", "group": "Cl", "length_ang": 2.476, "bond_order": 0.65, "charge": -0.59, "hydrogen_bonds_accepted": 0, "angle_from_the_leaving_atom": 82}, {"atoms": "Sc6–O10", "group": "OH(O)", "length_ang": 2.162, "bond_order": 0.34, "charge": -0.47, "hydrogen_bonds_accepted": 0, "angle_from_the_leaving_atom": 82}, {"atoms": "Sc6–O11", "group": "O(O)", "length_ang": 2.039, "bond_order": 0.49, "charge": -0.53, "hydrogen_bonds_accepted": 1, "angle_from_the_leaving_atom": 84}], "other_changing_bonds": [{"atoms": "O5–H28", "length_ang": 1.043, "bond_order": 0.61}, {"atoms": "O10–H26", "length_ang": 1.146, "bond_order": 0.48}, {"atoms": "O12–H26", "length_ang": 1.292, "bond_order": 0.36}, {"atoms": "O12–H28", "length_ang": 1.501, "bond_order": 0.21}]}, {"point": "intermediate 3", "what": "an intermediate with the bond whole, and a new group other than water on the metal", "molecules": "Sc₂H₁₂O₉Cl₂ + H₂O", "free_energy_at_25_C_kJ_per_mol": {"ωB97M-V": -70.1, "PBE0-D3(BJ)": -55.6, "r²SCAN-D4": -82.5, "LC-ωPBE-D3(BJ)": -60.7, "ωB97M-V in C-PCM": -94.5}, "energy_without_thermal_terms_by_ωB97M-V_kJ_per_mol": -149.1, "centre": "Sc6", "centre's_charge": 1.14, "centre's_neighbours": [{"atoms": "Sc6–O5", "group": "OH₂(Sc), which leaves", "length_ang": 2.38, "bond_order": 0.2, "charge": -0.68, "hydrogen_bonds_accepted": 0}, {"atoms": "Sc6–O7", "group": "OH₂", "length_ang": 2.152, "bond_order": 0.37, "charge": -0.75, "hydrogen_bonds_accepted": 0, "angle_from_the_leaving_atom": 77}, {"atoms": "Sc6–Cl8", "group": "Cl", "length_ang": 2.448, "bond_order": 0.75, "charge": -0.55, "hydrogen_bonds_accepted": 0, "angle_from_the_leaving_atom": 167}, {"atoms": "Sc6–Cl9", "group": "Cl", "length_ang": 2.476, "bond_order": 0.66, "charge": -0.59, "hydrogen_bonds_accepted": 0, "angle_from_the_leaving_atom": 83}, {"atoms": "Sc6–O10", "group": "O(O)", "length_ang": 2.011, "bond_order": 0.56, "charge": -0.55, "hydrogen_bonds_accepted": 1, "angle_from_the_leaving_atom": 86}, {"atoms": "Sc6–O11", "group": "O(O)", "length_ang": 2.023, "bond_order": 0.51, "charge": -0.54, "hydrogen_bonds_accepted": 1, "angle_from_the_leaving_atom": 88}], "imaginary_modes_counted_as_real_per_cm": ["88i"]}, {"point": "saddle 5", "what": "Between the two ends of its descents, Sc6–O5 breaks.", "unstable_mode_per_cm": "134i", "that_mode_mostly_changes": ["O5–Sc6"], "free_energy_at_25_C_kJ_per_mol": {"ωB97M-V": -61.4, "PBE0-D3(BJ)": -52.1, "r²SCAN-D4": -76.6, "LC-ωPBE-D3(BJ)": -54.1, "ωB97M-V in C-PCM": -92.3}, "energy_without_thermal_terms_by_ωB97M-V_kJ_per_mol": -132.0, "centre": "Sc6", "centre's_charge": 1.17, "centre's_neighbours": [{"atoms": "Sc6–O5", "group": "OH₂(Sc), which leaves", "length_ang": 3.273, "bond_order": 0.04, "charge": -0.7, "hydrogen_bonds_accepted": 0}, {"atoms": "Sc6–O1", "group": "OH₂", "length_ang": 2.115, "bond_order": 0.41, "charge": -0.75, "hydrogen_bonds_accepted": 0, "angle_from_the_leaving_atom": 71}, {"atoms": "Sc6–Cl8", "group": "Cl", "length_ang": 2.454, "bond_order": 0.67, "charge": -0.58, "hydrogen_bonds_accepted": 0, "angle_from_the_leaving_atom": 69}, {"atoms": "Sc6–Cl9", "group": "Cl", "length_ang": 2.408, "bond_order": 0.81, "charge": -0.52, "hydrogen_bonds_accepted": 0, "angle_from_the_leaving_atom": 172}, {"atoms": "Sc6–O10", "group": "O(O)", "length_ang": 1.996, "bond_order": 0.58, "charge": -0.54, "hydrogen_bonds_accepted": 1, "angle_from_the_leaving_atom": 77}, {"atoms": "Sc6–O11", "group": "O(O)", "length_ang": 2.009, "bond_order": 0.53, "charge": -0.53, "hydrogen_bonds_accepted": 1, "angle_from_the_leaving_atom": 81}]}, "the products' complex"], "barrier_at_25_C_kJ_per_mol": {"ωB97M-V": 62.8, "PBE0-D3(BJ)": 44.6, "r²SCAN-D4": 41.6, "LC-ωPBE-D3(BJ)": 51.4, "ωB97M-V in C-PCM": 74.2}}, "other_minima": [{"point": "intermediate 4", "what": "an intermediate with the bond whole, and a new group other than water on the metal", "molecules": "Sc₂H₁₂O₉Cl₂ + H₂O", "free_energy_at_25_C_kJ_per_mol": {"ωB97M-V": -113.0, "PBE0-D3(BJ)": -92.9, "r²SCAN-D4": -118.2, "LC-ωPBE-D3(BJ)": -100.9, "ωB97M-V in C-PCM": -143.9}, "energy_without_thermal_terms_by_ωB97M-V_kJ_per_mol": -192.2, "centre": "Sc6", "centre's_charge": 1.15, "centre's_neighbours": [{"atoms": "Sc6–O5", "group": "OH(Sc), which leaves", "length_ang": 2.093, "bond_order": 0.48, "charge": -0.81, "hydrogen_bonds_accepted": 0}, {"atoms": "Sc6–O7", "group": "OH₂", "length_ang": 2.263, "bond_order": 0.29, "charge": -0.7, "hydrogen_bonds_accepted": 0, "angle_from_the_leaving_atom": 173}, {"atoms": "Sc6–Cl8", "group": "Cl", "length_ang": 2.525, "bond_order": 0.57, "charge": -0.58, "hydrogen_bonds_accepted": 1, "angle_from_the_leaving_atom": 92}, {"atoms": "Sc6–Cl9", "group": "Cl", "length_ang": 2.489, "bond_order": 0.65, "charge": -0.59, "hydrogen_bonds_accepted": 0, "angle_from_the_leaving_atom": 92}, {"atoms": "Sc6–O10", "group": "O(O)", "length_ang": 2.029, "bond_order": 0.5, "charge": -0.54, "hydrogen_bonds_accepted": 1, "angle_from_the_leaving_atom": 94}, {"atoms": "Sc6–O11", "group": "O(O)", "length_ang": 2.019, "bond_order": 0.52, "charge": -0.56, "hydrogen_bonds_accepted": 1, "angle_from_the_leaving_atom": 98}]}], "net_reaction": {"about": "That bond's reaction with the neutral reagent, between separate molecules in the continuum with no explicit water, each at 1 mol/L but for water, which is pure. The form of [OH][Sc]([OH])(<-[OH2])[O][Sc](<-[OH2])([Cl])[Cl] that is used has OH(Sc) and OH(Sc)(Sc) in place of the named form's O(Sc)(Sc) and OH₂(Sc), since none was found that is clearly lower by ωB97M-V. Against eight measured equilibria, ωB97M-V's net reactions are 28 kJ/mol (109%) too favourable for the four in which HF replaces a borate's OH, and 6 (47%) off on average for the rest.", "smiles": "OO + [OH][Sc]([OH])(<-[OH2])[O][Sc](<-[OH2])([Cl])[Cl] >> O[O][Sc](<-[OH2])([Cl])[Cl] + [OH][Sc]([OH])([OH])<-[OH2]", "free_energy_at_25_C_kJ_per_mol": {"ωB97M-V": 22.7, "PBE0-D3(BJ)": 29.0, "r²SCAN-D4": 16.9, "LC-ωPBE-D3(BJ)": 30.2, "CCSD(T)": 21.5, "ωB97M-V in C-PCM": 23.9}, "energy_without_thermal_terms_by_ωB97M-V_kJ_per_mol": 35.8}, "other_saddles_or_held_points": {"about": "These are the structures' own B3LYP-D4 energies, with no thermal terms, above the reactants' complex. None is on the paths above.", "list": [{"between": ["intermediate 4", "intermediate 2"], "is_a_saddle": true, "energy_kJ_per_mol": -18.7, "changing_bonds_ang": ["O–H 1.27", "O–H 1.15"]}, {"between": ["the products' complex", "intermediate 4"], "is_a_saddle": true, "energy_kJ_per_mol": 21.3, "changing_bonds_ang": ["O–Sc 3.11"]}, {"between": ["the products' complex", "an intermediate with the bond whole, and a new group other than water on the metal"], "is_a_saddle": true, "energy_kJ_per_mol": 22.0, "changing_bonds_ang": ["O–Sc 2.88"]}, {"between": ["intermediate 3", "an intermediate with the bond whole, and a new group other than water on the metal"], "is_a_saddle": true, "energy_kJ_per_mol": 30.7, "changing_bonds_ang": ["O–H 1.25", "O–H 1.17"]}, {"between": ["intermediate 2", "an intermediate with the bond whole, and a new group other than water on the metal"], "is_a_saddle": true, "energy_kJ_per_mol": 37.4, "changing_bonds_ang": ["O–H 1.26", "O–H 1.17"]}, {"between": ["an intermediate with the bond whole, and a new group other than water on the metal", "a side reaction's product"], "is_a_saddle": true, "energy_kJ_per_mol": 94.3, "changing_bonds_ang": ["Sc–O 4.08"]}]}, "starts_in_the_search": 9929, "series": ["MCl₂(H₂O)–OM(OH)₂(H₂O), in which what changes is the element M", "ScCl₂(H₂O)–OSc(OH)₂(H₂O) with each etchant"], "structures_ang": {"the separate cluster": ["O -2.314 0.552 -1.562", "Sc -1.443 -0.101 0.030", "O -0.440 1.505 1.011", "O -2.602 -1.043 1.239", "O 0.221 -1.228 -0.477", "Sc 2.144 -0.609 -0.476", "O 2.006 1.182 0.260", "Cl 3.075 -0.591 -2.668", "Cl 3.469 -2.011 0.927", "H -3.258 0.602 -1.764", "H 0.554 1.505 0.791", "H 0.056 -2.152 -0.730", "H -3.563 -1.149 1.247", "H -0.527 1.613 1.972", "H 2.623 1.925 0.199"], "the reactants' complex": ["O 0.954 -3.220 1.945", "Sc 0.586 -1.862 0.591", "O -1.226 -2.484 0.012", "O 2.697 -1.097 0.950", "O -0.056 0.034 1.085", "Sc 0.052 1.767 -0.086", "O -2.158 1.584 -0.028", "Cl -0.319 4.006 -1.064", "Cl 2.542 1.959 0.137", "O -2.699 -0.754 -1.162", "O -2.075 -0.624 -2.458", "O -0.184 2.818 1.901", "O 1.233 -1.548 -1.457", "O 0.130 0.749 -1.842", "H 1.800 -3.321 2.402", "H -1.517 -3.404 -0.052", "H 3.030 -1.177 1.858", "H 2.784 -0.143 0.717", "H -2.452 0.708 -0.415", "H -2.661 2.272 -0.490", "H -2.142 -1.485 -0.699", "H -1.256 -0.077 -2.259", "H -0.769 0.062 1.742", "H 0.219 2.406 2.682", "H 0.003 3.768 1.973", "H 0.859 -0.634 -1.721", "H 2.188 -1.515 -1.627", "H 0.437 1.212 -2.636"], "saddle 1": ["O 1.474 -1.790 -1.678", "Sc -0.133 -0.338 1.445", "O 0.881 0.410 3.274", "O -1.148 -1.493 2.627", "O -0.911 -0.903 -0.366", "Sc -0.060 -0.694 -2.307", "O -1.602 1.314 1.324", "Cl -1.839 -2.276 -3.052", "Cl 0.725 -0.255 -4.627", "O -1.883 2.017 -1.360", "O -2.345 0.846 -2.070", "O 0.485 1.243 -1.803", "O 1.234 1.226 0.642", "O 1.493 -1.710 0.920", "H 2.299 -1.886 -2.174", "H 0.826 -0.016 4.143", "H 1.646 1.006 3.295", "H -1.143 -1.653 3.579", "H -1.467 2.106 1.868", "H -1.770 1.634 0.403", "H -0.877 1.910 -1.519", "H -2.580 0.239 -1.341", "H -1.501 -1.671 -0.322", "H 2.181 1.032 0.715", "H 1.008 1.735 -2.453", "H 1.036 1.306 -0.355", "H 2.380 -1.562 1.282", "H 1.590 -1.778 -0.093"], "intermediate 1": ["O -1.654 0.906 1.047", "Sc 0.093 0.130 1.736", "O 2.195 -0.337 2.456", "O -0.533 -0.959 3.238", "O 0.185 -1.357 0.258", "Sc -0.229 -1.331 -1.762", "O -1.017 -1.111 -3.864", "Cl 1.651 -2.724 -2.488", "Cl -1.943 -3.138 -1.566", "O -1.690 1.411 -2.049", "O -1.879 0.179 -1.320", "O 0.715 0.455 -2.100", "O 1.279 1.330 0.275", "O 0.359 1.974 3.009", "H -2.473 0.859 1.559", "H 2.346 -1.168 2.934", "H -0.049 -1.398 3.948", "H 2.936 -0.246 1.836", "H -1.763 -1.680 -4.116", "H -1.281 -0.207 -4.104", "H -0.704 1.348 -2.220", "H -1.844 0.490 -0.303", "H 0.226 -2.245 0.645", "H 1.121 1.052 -0.688", "H 1.392 0.565 -2.781", "H 1.180 2.293 0.307", "H 0.198 2.840 2.601", "H 1.184 2.069 3.511"], "saddle 2": ["O -1.713 0.740 0.987", "Sc 0.112 0.110 1.718", "O 2.249 -0.309 2.363", "O -0.484 -0.948 3.239", "O 0.294 -1.352 0.230", "Sc -0.274 -1.316 -1.762", "O -1.109 -1.119 -3.858", "Cl -1.875 -3.192 -1.336", "Cl 1.559 -2.635 -2.731", "O -1.802 1.340 -2.045", "O -1.944 0.088 -1.334", "O 0.660 0.505 -2.031", "O 1.176 1.437 0.298", "O 0.273 1.944 3.008", "H -2.523 0.617 1.500", "H 2.434 -1.169 2.773", "H -0.090 -1.228 4.075", "H 2.948 -0.174 1.703", "H -1.610 -0.297 -4.002", "H -0.490 -1.182 -4.603", "H -0.812 1.337 -2.188", "H -1.894 0.395 -0.234", "H 0.290 -2.245 0.610", "H 1.029 1.133 -0.668", "H 1.324 0.632 -2.723", "H 0.989 2.387 0.324", "H 0.834 2.687 2.733", "H 0.448 1.816 3.955"], "intermediate 2": ["O 3.131 -1.728 -0.337", "Sc 1.205 -0.648 0.011", "O 0.210 -1.564 -1.464", "O 1.867 0.927 -1.048", "O -0.486 0.254 0.764", "Sc -1.849 1.555 -0.211", "O -1.975 -0.157 -1.678", "Cl -3.650 2.571 -1.648", "Cl -2.478 2.708 1.975", "O -0.509 3.058 -0.387", "O -0.273 2.235 -1.578", "O -3.461 0.151 0.677", "O 0.858 -2.434 1.354", "O 2.282 0.064 1.883", "H 3.401 -2.460 0.241", "H -1.139 -0.729 -1.683", "H 0.615 1.753 -1.384", "H 2.548 1.515 -0.691", "H -2.130 0.113 -2.595", "H 0.629 -1.869 -2.281", "H 1.971 0.898 2.270", "H 3.938 -1.226 -0.534", "H -0.849 -0.137 1.572", "H 0.056 -2.959 1.199", "H 0.921 -2.321 2.316", "H -4.027 0.589 1.333", "H 3.251 0.119 1.878", "H -4.059 -0.278 0.045"], "saddle 3": ["O 0.198 2.465 2.467", "Sc 0.771 0.960 1.334", "O 2.705 0.760 2.501", "O -0.159 -0.567 2.314", "O -0.544 1.031 -0.230", "Sc -1.717 -1.246 -1.491", "O 1.822 -0.653 0.146", "Cl -3.620 0.291 -1.264", "Cl -2.550 -3.556 -1.644", "O 0.264 -1.234 -1.900", "O -0.191 0.045 -2.454", "O -2.160 -1.384 -3.700", "O 2.069 2.396 0.118", "O -1.545 -1.723 0.575", "H 3.128 -0.111 2.559", "H 1.286 -0.909 -0.662", "H -0.189 0.653 -1.604", "H -0.680 -0.367 3.105", "H 2.719 -0.471 -0.169", "H 2.715 1.122 3.401", "H 3.014 2.461 0.331", "H -0.212 2.398 3.339", "H -1.306 1.627 -0.212", "H 2.022 2.317 -0.848", "H -2.934 -1.882 -4.008", "H -0.987 -1.250 1.328", "H -1.769 -2.616 0.876", "H -2.150 -0.555 -4.206"], "the products' complex": ["O 2.591 -2.218 -1.183", "Sc 1.531 -1.224 0.511", "O -0.189 -2.059 -0.099", "O 1.275 0.458 -0.916", "O 0.655 0.219 1.858", "Sc -2.563 1.310 -0.571", "O -1.888 -0.605 -1.274", "Cl -4.313 0.263 0.840", "Cl -3.331 1.862 -2.867", "O -1.193 1.659 0.862", "O -0.688 2.065 -0.472", "O -3.432 3.332 -0.096", "O 2.066 -2.466 1.916", "O 3.557 -0.224 0.743", "H 2.085 -2.428 -1.985", "H -0.571 -2.838 0.327", "H 1.265 0.216 -1.855", "H 0.491 1.099 -0.776", "H -2.506 -1.182 -1.747", "H -1.215 -1.220 -0.777", "H 4.011 -0.286 1.599", "H 3.440 -1.858 -1.487", "H 0.394 -0.087 2.739", "H -3.615 3.553 0.832", "H 2.805 -2.476 2.538", "H -4.198 3.648 -0.602", "H 3.655 0.697 0.454", "H -0.117 0.790 1.489"], "saddle 4": ["O 2.578 -2.222 -0.683", "Sc 1.142 -1.139 -0.118", "O -0.381 -2.058 -1.281", "O 1.325 0.499 -1.487", "O -0.687 0.048 0.659", "Sc -2.274 1.227 -0.722", "O -2.355 -0.560 -1.638", "Cl -3.937 2.350 -2.119", "Cl -3.590 1.193 1.375", "O -0.980 2.891 -0.243", "O -0.619 2.156 -1.464", "O 0.538 2.087 1.477", "O 0.698 -2.406 1.629", "O 2.280 0.192 1.212", "H 1.405 -2.961 1.997", "H -1.229 -1.484 -1.491", "H 0.607 1.223 -1.421", "H 2.182 0.944 -1.574", "H -2.935 -0.759 -2.386", "H -0.151 -2.567 -2.073", "H 1.734 1.018 1.430", "H 3.201 -2.924 -0.897", "H -1.206 -0.442 1.318", "H 0.314 2.481 2.332", "H 0.206 -2.052 2.387", "H -0.220 2.593 0.561", "H 2.598 -0.172 2.053", "H -0.248 0.847 1.167"], "intermediate 3": ["O 2.621 -2.259 -0.649", "Sc 1.094 -1.263 -0.109", "O -0.416 -2.168 -1.070", "O 1.308 0.369 -1.484", "O -0.714 0.092 0.710", "Sc -2.242 1.317 -0.644", "O -2.433 -0.685 -1.410", "Cl -4.047 2.093 -2.105", "Cl -3.376 1.735 1.516", "O -0.909 2.822 -0.571", "O -0.651 1.935 -1.729", "O 0.707 2.226 1.433", "O 0.647 -2.397 1.752", "O 2.270 0.019 1.331", "H -0.256 -2.726 1.891", "H -1.636 -1.342 -1.329", "H 0.538 1.060 -1.548", "H 2.142 0.862 -1.488", "H -2.903 -0.879 -2.235", "H -0.276 -2.885 -1.703", "H 3.204 0.145 1.104", "H 3.310 -2.727 -1.131", "H -1.200 -0.438 1.365", "H 0.497 2.790 2.191", "H 0.932 -2.029 2.605", "H 0.186 2.584 0.651", "H 1.879 0.922 1.429", "H -0.275 0.824 1.225"], "saddle 5": ["O -2.856 0.223 -0.691", "Sc 0.642 -1.438 -0.463", "O -1.323 -1.742 -0.841", "O 0.740 0.203 -1.857", "O -0.154 -0.097 1.133", "Sc -2.191 2.144 -0.107", "O 1.583 1.933 1.058", "Cl -2.408 2.036 2.334", "Cl -3.941 3.632 -0.830", "O -0.409 3.023 -0.290", "O -0.743 2.230 -1.496", "O 1.488 -2.773 -1.579", "O 0.849 -2.813 1.266", "O 2.579 -0.454 0.197", "H -2.229 -0.624 -0.767", "H -1.579 -2.346 -1.552", "H 0.168 1.041 -1.680", "H 1.618 0.515 -2.126", "H 1.887 2.554 1.735", "H 0.888 2.411 0.511", "H 2.415 0.466 0.521", "H -3.731 -0.082 -0.406", "H -0.913 -0.140 1.734", "H 0.824 -2.465 2.172", "H 1.519 -3.515 1.258", "H 1.796 -3.686 -1.534", "H 3.070 -0.904 0.902", "H 0.412 0.669 1.396"], "intermediate 4": ["O 1.412 -0.611 -0.661", "Sc 0.665 -0.460 1.442", "O 1.842 1.404 1.422", "O -0.337 -2.316 0.950", "O -1.037 0.483 0.740", "Sc -2.112 0.199 -1.033", "O -3.462 0.070 -2.845", "Cl -1.297 2.390 -1.987", "Cl -4.286 0.306 0.173", "O -1.732 -1.793 -1.110", "O -0.810 -1.022 -1.978", "O 1.755 2.121 -1.150", "O 0.391 -0.370 3.355", "O 2.514 -1.666 1.776", "H 1.726 0.250 -1.010", "H 1.624 2.077 2.085", "H 0.197 -3.115 0.824", "H -0.914 -2.192 0.101", "H -3.104 0.314 -3.714", "H -4.347 0.468 -2.799", "H 3.175 -1.751 1.071", "H 0.599 -0.830 -1.224", "H -1.410 1.144 1.342", "H 2.329 2.733 -1.636", "H 0.915 -0.398 4.165", "H 0.837 2.309 -1.449", "H 3.006 -1.600 2.610", "H 1.863 1.857 0.538"]}, "run_times": ["search by a learned potential (OrbMol-v2) plus a model of solvation (28 atoms): 810 s on 32 vCPUs (AMD EPYC).", "convergence of saddles, with the descents to their ends, by B3LYP-D4 in C-PCM water, in PySCF, 28 runs (28 atoms): 617 to 2,565 s each on 16 vCPUs (AMD EPYC, Intel Xeon).", "relaxation of the lowest candidates by B3LYP-D4 in C-PCM water, in PySCF, 16 runs (28 atoms): 107 to 1,225 s each on 16 vCPUs (AMD EPYC, Intel Xeon).", "search by a learned potential (OrbMol-v2) plus a model of solvation, 7 runs (13 to 28 atoms): 83 to 2,222 s each on 16 vCPUs (AMD EPYC, Intel Xeon).", "vibrations by B3LYP-D4 in C-PCM water, in PySCF, 12 runs (28 atoms): 1,061 to 1,264 s each on 32 vCPUs (AMD EPYC, Intel Xeon).", "def2-TZVPD single points in PySCF, in four functionals in SMD water, and in ωB97M-V also in C-PCM and a vacuum, 26 runs (28 atoms): 972 to 2,118 s each on 8 vCPUs (AMD EPYC, Intel Xeon).", "relaxation of the lowest candidates by B3LYP-D4 in C-PCM water, in PySCF, 2 runs (15 atoms): 327 to 522 s each on 8 vCPUs (AMD EPYC, Intel Xeon).", "vibrations by B3LYP-D4 in C-PCM water, in PySCF, 2 runs (15 atoms): 356 to 399 s each on 16 vCPUs (Intel Xeon).", "def2-TZVPD single points in PySCF, in four functionals in SMD water, and in ωB97M-V also in C-PCM and a vacuum, 6 runs (4 to 15 atoms): 22 to 626 s each on 4 vCPUs (AMD EPYC, Intel Xeon).", "relaxation of the lowest candidates by B3LYP-D4 in C-PCM water, in PySCF, 4 runs (4 to 13 atoms): 19 to 310 s each on 4 vCPUs (AMD EPYC).", "vibrations by B3LYP-D4 in C-PCM water, in PySCF, 4 runs (4 to 13 atoms): 13 to 231 s each on 4 vCPUs (AMD EPYC, Intel Xeon).", "search by a learned potential (OrbMol-v2) plus a model of solvation, 3 runs (4 to 10 atoms): 60 to 258 s each on 4 vCPUs (AMD EPYC)."]}